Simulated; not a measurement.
{"formula": "K2ZnSn2Se6", "space_group": "P4/ncc", "property": "the gap in a hybrid made for molecules, with unscreened exchange at long range", "method": {"name": "a long-range corrected hybrid, starting from the crystal as relaxed in r²SCAN+rVV10", "program": "dft", "settings": {"hybrid": "LC-wPBE"}, "run_in": "LC-ωPBE", "as_run": ["The DFT code calculated the crystal as relaxed in r²SCAN+rVV10, with no atom moved, in LC-ωPBE, which has no exact exchange at short range and 100% at long range, on PBE."], "in_general": "CAM-B3LYP (Yanai et al., 2004) and LC-ωPBE (Vydrov and Scuseria, 2006) lack a crystal's screening. Spin–orbit coupling and zero-point motion are left out. Allowing for those, in our tests CAM-B3LYP's gaps were 1 to 3 eV too wide in semiconductors and main-group oxides, and LC-ωPBE's 4 to 5, reaching 5 and 7 with partly filled d shells. CAM-B3LYP was within about 1 eV in alkali halides and alkaline-earth fluorides. The DFT code gives the levels and the moments. Our own scripts find the band edges, taking levels between the k-mesh's points from a like hybrid of shorter range."}, "notes": ["The DFT code calculated the crystal as relaxed in r²SCAN+rVV10, with no atom moved, in LC-ωPBE, which has no exact exchange at short range and 100% at long range, on PBE."], "values": {"band_gap_by_LC-ωPBE_in_eV": 7.26}, "structure": {"origin_choice": 2, "cell": {"a": 8.144, "c": 19.582}, "sites": [["K", "4c", 0.25, 0.25, 0.0242], ["K", "4c", 0.25, 0.25, 0.324], ["Zn", "4b", 0.75, 0.25, 0], ["Sn", "8e", 0.75, 0.25, 0.1613], ["Se", "8f", 0.0838, 0.9162, 0.25], ["Se", "16g", 0.0701, 0.5924, 0.0806]], "relaxed_in": "r²SCAN+rVV10", "starting_structure": "a measured one from the Crystallography Open Database"}, "notes_on_the_results": {"notes": ["Band gap (LC-ωPBE): 7.26 eV, indirect, from a point near k = (0.23, 0.23, 0) to Γ. At their nearest, the two edges' k-points lie 0.25 Å⁻¹ apart. The least direct gap is 7.32 eV, at Γ. r²SCAN+rVV10's own gap is 1.88 eV, and its least direct gap is 1.94 eV. Here k is in the reciprocal axes of the conventional cell."]}, "run_times": {"this_calculation": ["LC-ωPBE single point (44 atoms, 4 k-points): 6.8 min on 32 vCPUs (Intel Xeon).", "The DFT code, double-range-separated hybrid single point with band energies (44 atoms, 4 k-points, bands at 5 k-points): 5.9 min on 32 vCPUs (AMD EPYC).", "Together these used 6.8 vCPU-hours."]}}